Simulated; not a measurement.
{"formula": "Sc4Co3Au", "space_group": "P4/mmm", "property": "Mössbauer parameters", "of": {"nucleus": "197Au"}, "method": {"name": "r²SCAN", "program": "dft", "known_error": "Those of linear gold(I) were 11 to 38% too small, and those of square-planar gold(III) up to 1.9 mm/s off, most of all where the measured one is near zero. These runs use the DFT code's usual PAW data, as the ground state did."}, "notes": ["The hyperfine field rests on the calculated magnetic order, leaves out its orbital and dipolar parts, which can be as large, and isn't given as a value. It has hardly been tested at this nucleus, and may be several times off.", "Spin–orbit coupling is left out, which can move the gradients at and beside Au. In our tests it moved some heavy elements' by next to nothing, and Bi's in Bi₂Se₃ by over half.", "The gradients are those of the magnetic state, whose order, uneven filling of the orbitals or slight distortion can give a site a gradient or an asymmetry that the structure's symmetry forbids.", "The line was fitted to shifts from −1.47 to +2.45 mm/s, so one outside that range may be further off.", "The remaining notes are on the crystal's structure and ground state.", "r²SCAN puts the magnetic metals Cr, Fe and Co too low in energy beside many of their compounds, so one that has been made can seem unstable, most of all where that element is among its competing phases.", "r²SCAN can give a metal moments that are too large, or that the real one lacks, and can choose the wrong order."], "structure": {"cell": {"a": 4.542, "c": 6.479}, "sites": [["Sc", "4i", 0, 0.5, 0.2369], ["Co", "1a", 0, 0, 0], ["Co", "1b", 0, 0, 0.5], ["Co", "1c", 0.5, 0.5, 0], ["Au", "1d", 0.5, 0.5, 0.5]], "relaxed_in": "r²SCAN", "starting_structure": "a calculated one from the Alexandria database"}, "values": {"sites": {"Au": {"isomer_shift_mm_per_s": null, "quadrupole_splitting_mm_per_s": 0.11, "Vzz_1e21_V_per_m2": 1.04, "asymmetry": 0, "Vzz_axis": "along c", "contact_hyperfine_field_T": null}}}, "ground_state": {"method": "r²SCAN", "program": "dft", "energy_above_hull_meV_per_atom": 6, "magnetic_order": "ferromagnetic"}, "notes_on_the_results": {"notes": ["The parameters are for atoms at rest. Velocities are for the γ ray of 77.3 keV. The splitting has the sign of eQVzz, for the ground level's tabulated quadrupole moment Q of +547 mb (Stone, IAEA, INDC(NDS)-0833, 2021).", "At Au the isomer shift comes out as +6.48 mm/s.", "At Au the calculation gives a contact hyperfine field of +108.3 T, counted as positive along the crystal's net spin moment.", "By Löwdin's projections in the DFT code, Au's d orbitals hold 9.53 electrons, and dxy + dx²−y² − (dxz + dyz)/2 − dz² is +0.01, with z along the axis of Vzz. These counts move charge from anions to cations, so they compare only between sites with like neighbours, and to about 0.03 electron. A positive imbalance makes Vzz more positive, but uneven p orbitals, which aren't counted, often outweigh it.", "The isomer shift is against a source in Pt, from the density at the nucleus by a straight line that is fitted to the measured shifts of 12 sites. It misses those by nearly a fifth of their range, so the shift isn't given as a value."]}, "run_times": {"this_property": ["r²SCAN single point with electric field gradients (8 atoms, 2,916 k-points, spin-polarised): 56 s on 16 vCPUs (Intel Xeon).", "r²SCAN single point with electric field gradients on a coarser k-mesh as a check (8 atoms, 1,372 k-points, spin-polarised): 1.8 min on 4 vCPUs (Intel Xeon).", "r²SCAN single point (8 atoms, 640 k-points, spin-polarised): 79 s on 4 vCPUs (AMD EPYC).", "Together these used 27 vCPU-minutes."]}}